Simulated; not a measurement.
{"formula": "YbCr2Al20", "space_group": "Fd-3m", "property": "barrier to an atom's migration", "of": {"atom": "Al", "mechanism": "interstitial", "path": "the easiest"}, "method": {"name": "r²SCAN in a supercell, on paths from nudged elastic bands in the learned potential PET-OMat", "program": "The DFT code, with UPET 0.3.1 and ASE 3.30 for the paths", "known_error": "For self-interstitials in our tests, plain r²SCAN was within 0.06 eV of the measured barrier in four pure metals, and 0.8 eV above it in platinum."}, "notes": ["The barrier is the least energy, above the lowest form of one isolated interstitial, at which the hops that were found join into an endless path. The energy to make the interstitial, its binding to other defects, and zero-point motion are left out.", "The supercell has 46 atoms and repeats every 10.1 Å, with the crystal's lattice held. The interstitial is neutral, since the crystal is a metal.", "The potential's own figures, the hops' lengths and the size corrections come from structures that the learned potential PET-OMat relaxed and DFT didn't. The potential was trained on PBE.", "Each energy has its own size correction, for the strain between the defect and its periodic copies, which the potential finds in a cell of 276 atoms.", "An element's sites are numbered in the order in which the structure lists them.", "The search follows a limited number of forms and hops, and can miss a lower path.", "Fixed settings of the search for hops, unless a run says otherwise: BFGS relaxes the defect's forms to 0.015 eV/Å or for 150 steps, whichever comes first. Each hop is first relaxed halfway along, in up to 5 of the roomiest ways past the atoms in between. Only hops that may bear on a barrier, and a few more, get a band, by one of those ways. Another way gets one only if its middle lies below that band's top, so a lower way can be missed. A band starts with 5 to 9 images between its ends, and has springs of 1 eV/Å² and the improved tangent. FIRE moves it to 0.3 eV/Å or for 25 steps, and then, with its top image climbing and looser limits for the others, to 0.04 eV/Å or for 80 steps. A band that passes a resting place is split there. A top image that hasn't settled is then moved on its own, by BFGS. A hop is given up if its ends relax to other places, if over 0.12 eV/Å is left on its top image, or if an atom jumps over 2.2 Å between images. In a larger cell BFGS relaxes each form and saddle to 0.01 eV/Å or for 110 steps, with a saddle kept from moving along its unstable mode, or along its band if none is found. It counts as lost there if its fastest atom's distance to one of its 4 nearest neighbours changes by over 0.3 Å. Any band still running 120 minutes into the search is stopped, and so is any relaxation at 180 minutes.", "Fixed settings of the denser bands in PET-OMat: up to 12 hops that still have no saddle, and may decide the easiest path or the barrier that was asked for, get such bands from two starts, and keep the lower. Those have 7 to 35 images between their ends, whatever number the run has set, and springs of 5 eV/Å². FIRE moves them whole for up to 250 steps, and only then do their top images climb, by BFGS. They are given up 220 minutes into the search, and in this potential the search's other two limits on time are 180 minutes longer than usual.", "Fixed settings of DFT's correction of a hop: it takes up to 10 quasi-Newton steps, which start from the potential's force constants and move no atom over 0.2 Å. They end once the next is predicted to change the energy by under 0.02 eV, or 0.06 after the last that is allowed, and that change is added. A saddle whose first forces reach 0.15 eV/Å (rms) is also tested by a step off it, if any step is left.", "The values leave out spin–orbit coupling.", "The remaining notes are on the crystal's structure and ground state.", "r²SCAN binds trivalent Yb too weakly, by about 0.6 eV for each Yb atom beyond its usual error, and divalent YbCl₂ by 0.4, in our tests against measurement. It also puts Yb's filled 4f levels too high, which narrows the gap of a compound of divalent Yb or closes it.", "r²SCAN can give a metal moments that are too large, or that the real one lacks, and can choose the wrong order."], "values": {"barrier_eV": 0.02, "path_crosses_the_crystal": "in the (111) plane", "hops_calculated_in_DFT": [{"between": "two like forms of the interstitial", "atoms_move_by_Å": [2.1, 2.09, 1.19, 1.18], "saddle_above_the_lowest_form_eV": 0.02}], "size_correction_in_the_barrier_eV": -0.03, "by_the_learned_potential_alone": {"barrier_eV": 0.03, "energies_along_the_limiting_hop_without_size_correction_eV": [0.0, 0.03, 0.06, 0.07, 0.06, 0.04, 0.0], "limiting_hop_bows_by_Å": 0.1}}, "structure": {"origin_choice": 2, "cell": {"a": 14.33}, "sites": [["Yb", "8a", 0.125, 0.125, 0.125], ["Cr", "16d", 0.5, 0.5, 0.5], ["Al", "16c", 0, 0, 0], ["Al", "48f", 0.4882, 0.125, 0.125], ["Al", "96g", 0.0587, 0.0587, 0.3257]], "relaxed_in": "r²SCAN", "starting_structure": "a measured one from the Crystallography Open Database"}, "ground_state": {"method": "r²SCAN", "program": "dft", "energy_above_hull_meV_per_atom": 0, "magnetic_order": "ferromagnetic"}, "notes_on_the_results": {"notes": ["As the potential relaxes it, without DFT, the interstitial is a pair of Al atoms 2.37 Å apart, in place of one on a site of Al1.", "The limiting hop is nearly flat, with its middle a little below its ends, so the barrier is the interstitial's own energy at those, above the lowest point of the path.", "Where the potential has the limiting hop's saddle, the Al that moves farthest has 7 Al at 2.48 to 2.78 Å, 2 more Al at 2.96 Å, 1 Cr at 3.18 Å and 1 Yb at 3.22 Å (of the other atoms the nearest is Al, at 3.71 Å).", "The supercell's net moment is 6.0 μB with the interstitial at rest, and 6.4 at the saddle. Each was started from one pattern of spins, and other states of the spins or orbitals, which weren't searched, could shift the barrier.", "On the potential's interstitial and saddle, r²SCAN found forces of 0.07 eV/Å (rms). Relaxing them in r²SCAN moved atoms by up to 0.09 Å. That took 1 step for the interstitial and 1 step for the saddle.", "Of 10 candidate hops, the potential has a finished band for 7. With no correction for the cell's size, it has the limiting hop's top at 0.07 eV. The lowest hops that this calculation left to the potential are one in which 4 atoms move, but not in step, by 2.75, 2.74, 1.19 and 1.18 Å, with its top at 0.12 eV; one in which 4 atoms move, but not in step, by 2.76, 2.75, 1.19 and 1.18 Å, at 0.13 eV; one in which the interstitial only turns in place, 2 atoms moving by 1.20 and 1.20 Å, at 0.13 eV. Those with no finished band include one in which 4 atoms move, by 3.28, 3.28, 1.18 and 1.18 Å, whose roughly relaxed middle lies at 1.99 eV.", "Joining hops into one network in all three directions takes 0.20 eV, by a calculation that rests partly on structures which only the potential relaxed.", "PET-OMat takes no spins as input, and learned mostly from parallel ones. PET-OMat learned Yb at one fixed valence.", "In the supercell the potential has 0.07 eV for the saddle that limits its own easiest path, and on the same structures, with no atom moved, a second potential, MACE-MPA-0, has −0.04 eV."]}, "run_times": {"this_property": ["The learned potential PET-OMat, relaxations and nudged elastic bands for an interstitial's hops, then single points of the smaller cell in MACE-MPA-0 (47 atoms, at least 7 paths, minima and saddles relaxed again with 277 atoms): 3.0 min on 16 vCPUs (Intel Xeon).", "The learned potential PET-OMat, finite-difference Hessian to precondition DFT's steps, 2 runs (47 atoms): 26 to 28 s each on 4 vCPUs (Intel Xeon).", "r²SCAN single point, 4 runs (47 atoms, 4×4×4 k-mesh, spin-polarised): 28 to 96 s each on 16 vCPUs, summing to 4.8 min.", "Together these used 2.1 vCPU-hours."]}}